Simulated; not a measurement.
{"material": "amorphous SiO₂/largely crystalline HfO₂ with an oxide layer of 50% Dy and 50% Ga", "family": "dipole layers between amorphous silica and largely crystalline hafnia", "design": {"dopant": "Ga", "codopant": "Dy", "share": 50}, "added_cations_1e14_per_cm2": {"Dy": 3.63, "Ga": 3.63}, "method": "Learned potentials made this structure. NEP89 quenched the two films, and PET-MAD relaxed them, and then, with every mass set to 25 u, melted the middle of the stack at 5000 K, held it at 3200 K for 4.5 ps, cooled it to 1400 K in 9 ps and then to 100 K, and relaxed it. r²SCAN in our DFT code at 500 eV (PAW, Γ point, dipole correction) then relaxed it for up to 12 steps, towards 0.12 eV/Å. Atoms tagged 0 stayed where the potentials put them, and those tagged 2 moved as one body. The undoped stacks' and crystalline oxides' values were calculated beforehand in our DFT code, with the same PAW files. A threshold shift is the vacuum step of a blank, which is the same stack with a layer of HfO₂, less this stack's. The learned potential is poor for open 4f shells, so it melted Y in place of Dy, and only the DFT relaxation tells the two apart. There Dy is trivalent, with its 4f electrons held in the core, so their levels are left out of the gap.", "check_against_measurements": "This method missed its check: for six elements, differences between mean shifts were 0.32 V off, where 0.25 was allowed and predicting no change gives 0.44. That supports a large change's direction, and not its size. The other quantities are unchecked. Measured with Dy alone, in other stacks: about −0.25 V from a 1 nm cap, of which an unknown share reached the interface (Van Elshocht et al., Journal of Vacuum Science and Technology B 27, 209, 2009). No measured shift was compared for Ga.", "limits": "There is no silicon channel, gate metal or fixed charge, and the layer was put at the interface by hand. The potentials have no explicit long-range electrostatics. PET-MAD's energies favour large dipoles more than r²SCAN's do, so it probably exaggerates differences between layers. The slab's free faces can set its gap. The melt's height is fixed by an assumed volume for each oxide, which the added thickness mostly repeats.", "note": "This is one small glass. Its step scatters from glass to glass by 0.6 to 1.2 V, depending on the layer, so only the mean of many is a prediction. A state's shares are as our DFT code divides it among the atoms, and another division would give other shares.", "caution": "Some of these results are doubtful; see the notes after them.", "zero_of_the_shifts": "The blank only adds HfO₂ to HfO₂, which should shift nothing, yet its vacuum step lies 0.26 ± 0.05 V from that of the stack with no layer, for an unknown cause. So the zero of these shifts is unsure by about that much, and those from the blank were mostly more negative than the measured ones. This layer's mean shift is negative from the blank and positive from the stack with no layer, so the calculation doesn't show which way it moves a threshold.", "threshold_shift_of_all_cells_V": {"mean": -0.204, "standard_error": 0.069, "cells": 127, "mean_from_the_stack_with_no_layer": 0.061}, "r2SCAN": {"vacuum_step_hafnia_less_silica_eV": -1.787, "slab_gap_eV": 3.712, "highest_filled_state_shares": {"Si": 0.02, "O": 0.95, "Hf": 0.0, "Dy": 0.02, "Ga": 0.01}, "lowest_empty_state_shares": {"Si": 0.0, "O": 0.39, "Hf": 0.6, "Dy": 0.0, "Ga": 0.0}, "threshold_shift_V": -0.355, "largest_force_left_eV_per_angstrom": 0.091, "dopants": {"Dy": {"effective_coordination_number": 4.95, "oxygen_bond_angstrom": 2.25, "share_of_its_oxygens_on_Si": 0.53, "share_of_its_oxygens_on_Hf": 0.41}, "Ga": {"effective_coordination_number": 4.0, "oxygen_bond_angstrom": 1.87, "share_of_its_oxygens_on_Si": 0.57, "share_of_its_oxygens_on_Hf": 0.5}}, "Si_O_Si_bridges": 38, "oxygens_on_one_Si": 20, "O_O_bonds": 0}, "structure_from_the_learned_potentials": {"cell_angstrom": [10.5, 10.5, 29.0], "elements": "Si Si O O O Si O Si Si O O Si O O Si O O O O O O Si O O Si Si Si Si O O O Si O O O O Si O Si O O O O O Si O O O Si O O Si O Si O O Si O O O Si O Si O O O O O Si O Si O Hf O Hf O O O O O O O O O Hf Hf Hf Hf O O O O O O O Hf Hf Hf O O O O O Hf Hf O O O O Hf O Hf O O O Hf O Hf Hf O Hf O O Hf O O O O Hf Hf Hf O Hf O O O O O Hf O Hf O O O Dy O O Ga Dy Ga O Dy O O O Ga O O O Dy Ga O O O", "tags": "11010011101110000100101101000010011000100000001101111100010111110011101111111111112121212122211211222122222122221212212212121221212111212111122211111111111111111111", "positions_angstrom": [[0.256, 7.475, 16.192], [5.647, 7.471, 9.507], [6.332, 1.3, 5.231], [5.795, 2.982, 9.787], [5.314, 8.679, 8.438], [4.929, 1.329, 6.084], [5.249, 1.607, 11.832], [7.21, 3.638, 10.353], [2.066, 10.051, 11.313], [9.841, 3.925, 6.958], [7.211, 5.007, 11.222], [6.841, 1.255, 11.951], [1.131, 3.108, 11.625], [1.359, 10.039, 5.477], [8.41, 9.022, 7.425], [3.289, 8.158, 5.658], [5.456, 6.79, 6.454], [0.365, 3.939, 13.936], [3.045, 9.826, 7.67], [9.927, 9.384, 6.996], [4.476, 6.52, 10.07], [8.284, 3.799, 7.419], [3.186, 2.644, 10.142], [7.294, 0.14, 10.846], [10.483, 0.13, 6.122], [9.993, 8.532, 12.583], [7.74, 1.018, 6.005], [6.879, 6.454, 7.148], [4.402, 2.863, 6.164], [0.426, 1.409, 6.993], [1.43, 0.763, 10.405], [3.821, 6.833, 6.437], [3.861, 0.31, 5.394], [8.456, 5.1, 13.681], [5.809, 8.02, 20.164], [8.003, 7.577, 6.82], [0.567, 2.962, 7.384], [3.082, 6.84, 7.915], [1.552, 2.39, 10.23], [7.867, 2.301, 6.992], [8.279, 9.181, 9.017], [9.19, 0.723, 5.251], [6.716, 6.516, 8.768], [3.444, 5.372, 5.81], [4.472, 10.071, 8.444], [1.948, 3.514, 6.81], [6.978, 0.434, 13.333], [4.443, 0.396, 9.842], [2.856, 9.693, 6.04], [0.081, 7.052, 12.963], [7.738, 2.527, 11.471], [3.326, 5.767, 9.108], [6.358, 8.268, 10.753], [7.263, 2.092, 16.374], [8.104, 3.951, 9.011], [0.556, 2.949, 9.002], [3.469, 4.04, 6.76], [2.974, 8.896, 10.684], [7.447, 10.14, 6.787], [6.406, 6.707, 13.128], [7.064, 5.22, 12.867], [2.756, 0.088, 12.682], [1.741, 3.739, 12.995], [2.483, 5.153, 12.899], [3.98, 4.497, 8.265], [5.157, 0.792, 7.618], [2.09, 5.635, 10.073], [0.947, 6.138, 15.588], [4.643, 1.949, 10.343], [7.414, 4.981, 6.724], [7.753, 9.158, 10.513], [8.768, 8.444, 11.519], [7.286, 6.733, 19.558], [3.184, 0.551, 18.122], [7.336, 1.359, 19.646], [6.45, 0.695, 16.188], [0.874, 1.273, 15.183], [6.068, 6.118, 16.006], [9.063, 10.011, 16.687], [9.217, 7.222, 15.557], [5.44, 5.869, 18.903], [9.291, 2.558, 20.043], [2.271, 9.505, 23.761], [8.89, 0.036, 19.683], [2.269, 2.821, 22.235], [5.253, 4.732, 17.215], [5.769, 8.07, 22.241], [9.289, 9.075, 18.39], [4.02, 6.667, 21.755], [7.981, 2.166, 17.861], [9.271, 9.501, 23.766], [7.519, 9.189, 21.948], [2.269, 1.445, 23.708], [9.275, 7.636, 20.041], [7.622, 7.888, 17.898], [4.021, 0.156, 23.332], [1.477, 0.18, 16.847], [9.353, 3.783, 18.345], [2.27, 6.695, 23.71], [0.52, 9.188, 21.945], [0.522, 6.668, 21.754], [3.801, 7.531, 13.252], [0.519, 3.938, 21.942], [5.77, 2.822, 22.235], [7.521, 0.154, 23.334], [2.267, 4.254, 23.762], [7.518, 6.669, 21.754], [0.413, 4.78, 19.068], [4.019, 1.418, 21.751], [7.52, 5.405, 23.334], [0.522, 1.417, 21.75], [9.27, 2.821, 22.235], [7.976, 5.084, 18.671], [5.771, 4.25, 23.764], [5.679, 0.526, 18.804], [4.019, 5.405, 23.336], [7.521, 1.417, 21.751], [8.099, 10.237, 14.924], [0.52, 5.404, 23.333], [9.27, 6.692, 23.708], [0.41, 1.196, 19.668], [4.02, 3.939, 21.947], [2.259, 7.984, 20.158], [9.27, 8.071, 22.239], [0.693, 9.965, 18.652], [4.023, 9.191, 21.944], [9.27, 1.441, 23.704], [6.342, 3.36, 16.321], [2.271, 8.071, 22.238], [4.026, 1.914, 19.455], [0.521, 0.156, 23.331], [4.373, 8.476, 17.721], [4.038, 7.342, 19.311], [10.115, 3.944, 16.513], [5.769, 9.499, 23.769], [5.846, 2.688, 20.141], [9.27, 4.252, 23.762], [2.55, 6.096, 18.555], [4.753, 10.261, 17.093], [0.68, 1.97, 17.859], [0.799, 6.674, 19.585], [5.771, 1.439, 23.702], [7.52, 3.939, 21.945], [5.767, 6.69, 23.71], [5.543, 8.604, 13.003], [2.774, 2.797, 13.807], [8.479, 1.906, 15.255], [7.376, 7.336, 16.066], [1.927, 4.432, 17.259], [10.181, 2.703, 15.175], [3.876, 3.377, 18.166], [4.424, 5.563, 14.086], [6.719, 8.777, 15.07], [0.036, 7.405, 17.83], [3.303, 0.208, 15.65], [10.052, 5.743, 14.228], [9.502, 9.48, 13.773], [5.909, 4.225, 13.378], [1.038, 8.88, 16.024], [2.215, 7.067, 11.74], [2.536, 1.054, 14.158], [0.771, 9.114, 11.786], [3.666, 4.941, 16.076], [2.156, 2.259, 20.137]]}, "structure_after_r2SCAN": {"cell_angstrom": [10.5, 10.5, 29.0], "elements": "Si Si O O O Si O Si Si O O Si O O Si O O O O O O Si O O Si Si Si Si O O O Si O O O O Si O Si O O O O O Si O O O Si O O Si O Si O O Si O O O Si O Si O O O O O Si O Si O Hf O Hf O O O O O O O O O Hf Hf Hf Hf O O O O O O O Hf Hf Hf O O O O O Hf Hf O O O O Hf O Hf O O O Hf O Hf Hf O Hf O O Hf O O O O Hf Hf Hf O Hf O O O O O Hf O Hf O O O Dy O O Ga Dy Ga O Dy O O O Ga O O O Dy Ga O O O", "tags": "11010011101110000100101101000010011000100000001101111100010111110011101111111111112121212122211211222122222122221212212212121221212111212111122211111111111111111111", "positions_angstrom": [[-0.155, 7.53, 16.174], [5.633, 7.458, 9.492], [6.332, 1.3, 5.231], [5.748, 2.956, 9.726], [5.314, 8.679, 8.438], [4.929, 1.329, 6.084], [5.15, 1.648, 11.801], [7.146, 3.634, 10.309], [1.953, 10.071, 11.372], [9.841, 3.925, 6.958], [7.07, 5.0, 11.173], [6.732, 1.268, 11.867], [1.008, 3.056, 11.634], [1.359, 10.039, 5.477], [8.41, 9.022, 7.425], [3.289, 8.158, 5.658], [5.456, 6.79, 6.454], [0.042, 3.988, 13.866], [3.045, 9.826, 7.67], [9.927, 9.384, 6.996], [4.465, 6.518, 10.06], [8.284, 3.799, 7.419], [3.114, 2.654, 10.145], [7.164, 0.208, 10.701], [10.483, 0.13, 6.122], [9.839, 8.594, 12.618], [7.74, 1.018, 6.005], [6.879, 6.454, 7.148], [4.402, 2.863, 6.164], [0.426, 1.409, 6.993], [1.361, 0.744, 10.392], [3.821, 6.833, 6.437], [3.861, 0.31, 5.394], [8.146, 5.079, 13.697], [5.241, 8.097, 20.071], [8.003, 7.577, 6.82], [0.567, 2.962, 7.384], [3.082, 6.84, 7.915], [1.493, 2.373, 10.239], [7.867, 2.301, 6.992], [8.279, 9.181, 9.017], [9.19, 0.723, 5.251], [6.716, 6.516, 8.768], [3.444, 5.372, 5.81], [4.472, 10.071, 8.444], [1.948, 3.514, 6.81], [6.857, 0.386, 13.203], [4.37, 0.397, 9.83], [2.856, 9.693, 6.04], [-0.148, 7.08, 12.976], [7.663, 2.54, 11.453], [3.312, 5.767, 9.111], [6.299, 8.291, 10.73], [6.709, 2.065, 16.245], [8.104, 3.951, 9.011], [0.556, 2.949, 9.002], [3.469, 4.04, 6.76], [2.927, 8.914, 10.848], [7.447, 10.14, 6.787], [6.131, 6.674, 13.038], [6.798, 5.192, 12.801], [2.551, 0.201, 12.733], [1.471, 3.77, 13.018], [2.212, 5.176, 12.901], [3.98, 4.497, 8.265], [5.157, 0.792, 7.618], [2.067, 5.65, 10.066], [0.546, 6.17, 15.633], [4.57, 1.96, 10.306], [7.414, 4.981, 6.724], [7.665, 9.218, 10.479], [8.642, 8.549, 11.54], [6.719, 6.815, 19.443], [2.605, 0.623, 18.1], [6.761, 1.491, 19.552], [6.003, 0.598, 16.119], [0.381, 1.355, 15.097], [5.726, 6.06, 15.944], [8.816, 10.116, 16.623], [8.838, 7.279, 15.491], [4.886, 5.946, 18.825], [8.685, 2.678, 19.942], [1.674, 9.593, 23.672], [8.284, 0.137, 19.587], [1.672, 2.909, 22.146], [4.789, 4.731, 17.177], [5.171, 8.158, 22.152], [8.772, 9.166, 18.352], [3.422, 6.754, 21.666], [7.405, 2.246, 17.74], [8.673, 9.589, 23.677], [6.921, 9.276, 21.859], [1.671, 1.533, 23.619], [8.699, 7.72, 19.966], [7.125, 7.975, 17.784], [3.424, 0.243, 23.244], [0.884, 0.241, 16.796], [8.804, 3.857, 18.184], [1.672, 6.783, 23.622], [-0.078, 9.276, 21.856], [-0.075, 6.755, 21.665], [3.547, 7.497, 13.261], [-0.078, 4.026, 21.854], [5.172, 2.91, 22.146], [6.923, 0.242, 23.245], [1.67, 4.341, 23.673], [6.92, 6.756, 21.666], [-0.166, 4.851, 18.939], [3.421, 1.505, 21.662], [6.922, 5.493, 23.245], [-0.076, 1.504, 21.661], [8.672, 2.908, 22.146], [7.396, 5.148, 18.537], [5.173, 4.337, 23.675], [5.113, 0.634, 18.742], [3.422, 5.493, 23.247], [6.923, 1.504, 21.662], [7.809, 10.22, 14.856], [-0.077, 5.492, 23.244], [8.672, 6.78, 23.619], [-0.184, 1.32, 19.585], [3.422, 4.027, 21.858], [1.684, 8.052, 20.075], [8.672, 8.158, 22.15], [0.154, 10.067, 18.653], [3.425, 9.279, 21.855], [8.672, 1.528, 23.615], [5.667, 3.247, 16.176], [1.673, 8.159, 22.149], [3.428, 2.0, 19.384], [-0.077, 0.243, 23.242], [3.821, 8.544, 17.651], [3.467, 7.405, 19.232], [9.551, 4.043, 16.354], [5.172, 9.587, 23.68], [5.259, 2.796, 20.056], [8.673, 4.339, 23.673], [1.991, 6.136, 18.517], [4.204, 10.336, 17.073], [0.058, 2.074, 17.778], [0.241, 6.712, 19.52], [5.173, 1.527, 23.614], [6.923, 4.027, 21.856], [5.169, 6.778, 23.621], [5.266, 8.566, 12.859], [2.451, 2.879, 13.946], [7.977, 1.929, 15.175], [6.988, 7.324, 15.961], [1.447, 4.527, 17.151], [9.672, 2.779, 15.044], [3.32, 3.456, 18.087], [4.169, 5.541, 14.063], [6.452, 8.745, 14.887], [-0.468, 7.506, 17.795], [2.772, 0.277, 15.671], [9.731, 5.774, 14.198], [9.343, 9.537, 13.808], [5.631, 4.199, 13.266], [0.682, 8.894, 16.009], [1.991, 7.068, 11.746], [2.114, 1.135, 14.178], [0.647, 9.132, 11.824], [3.252, 5.078, 16.047], [1.562, 2.386, 20.052]]}, "notes_on_the_results": {"known_limit": "Where our DFT code holds a lanthanide's 4f shell in the core, it uses pslibrary's PAW files with an added f projector. That projector was set by agreement with VASP, so a repeat in VASP isn't wholly independent. "}, "run_times": ["melt and quench of 2 cells with the learned potential PET-MAD, 64 runs (164 atoms): 2,379 to 7,115 s each on 4 vCPUs (AMD EPYC, Intel Xeon).", "r²SCAN relaxation in our DFT code, 128 runs (164 atoms): 133 to 1,207 s each on 16 vCPUs (AMD EPYC, Intel Xeon).", "HSE06 single point in our DFT code, 4 runs (164 atoms): 446 to 975 s each on 16 vCPUs (AMD EPYC, Intel Xeon)."]}